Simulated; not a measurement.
{"material": "amorphous Al₆₈La₃₂ oxide", "nominal_atomic_percent": {"Al": 27.2, "La": 12.8, "O": 60.0}, "how_its_cells_were_made": "The learned potential PET-MAD-S 1.6 cooled 6 melts of about 100 atoms (starting temperature 3400 to 3700 K) at 74 to 81 K/ps, with its pressure corrected to DFT's, to 45% of their starting temperature, and then to 300 K in a few ps. VASP, in r²SCAN+rVV10 without spin, then relaxed each glass's atoms and volume at 0 K. Springs kept the hot anions from pairing. So fast a quench leaves more disorder than a real glass has, and the composition may really crystallise or unmix.", "cell": "Number 5 of 6. One cell's values scatter about the glass's.", "atoms_in_the_cell": {"Al": 27, "La": 13, "O": 60}, "structure": {"method": "A learned potential's quench, last relaxed in r²SCAN+rVV10 by our DFT code.", "cubic_cell_side_angstrom": 11.168, "positions_angstrom": {"Al": [[1.09, 4.45, 6.79], [2.27, 5.0, 9.58], [10.43, 10.85, 6.03], [6.4, 0.41, 6.88], [5.58, 10.53, 3.78], [4.64, 6.41, 10.68], [4.66, 3.64, 4.23], [10.94, 9.19, 3.4], [5.38, 2.99, 6.99], [0.26, 4.76, 0.33], [4.81, 9.15, 0.1], [7.1, 2.54, 10.77], [0.13, 8.0, 0.76], [2.43, 6.51, 1.12], [9.74, 6.37, 2.7], [0.78, 0.57, 2.41], [2.89, 9.34, 2.63], [6.9, 8.82, 5.32], [7.05, 10.74, 9.72], [0.27, 1.64, 7.12], [6.73, 2.07, 2.47], [9.65, 2.2, 1.35], [2.68, 11.13, 0.05], [5.64, 4.59, 9.08], [6.18, 5.74, 5.88], [8.64, 9.19, 7.66], [4.81, 1.24, 9.15]], "La": [[8.64, 6.79, 10.57], [10.55, 10.99, 10.18], [9.42, 3.43, 8.83], [10.04, 6.57, 5.84], [8.05, 9.68, 1.83], [3.32, 3.04, 0.8], [8.55, 3.18, 4.91], [5.74, 6.88, 2.78], [2.7, 1.01, 5.19], [0.92, 3.91, 3.48], [2.74, 7.14, 5.54], [1.5, 8.21, 8.78], [5.48, 8.25, 8.28]], "O": [[8.13, 7.88, 8.66], [1.48, 3.77, 10.5], [3.62, 9.98, 1.06], [3.7, 1.13, 10.44], [10.68, 8.3, 10.31], [10.13, 5.04, 10.19], [1.35, 5.31, 5.28], [5.68, 4.8, 7.29], [1.75, 8.07, 1.51], [10.07, 10.22, 4.46], [6.25, 10.52, 5.48], [8.3, 10.22, 10.75], [6.89, 2.09, 6.66], [0.97, 0.12, 6.46], [3.99, 7.95, 10.24], [10.91, 1.68, 8.79], [1.99, 5.39, 7.94], [6.09, 6.29, 9.72], [10.69, 7.49, 3.76], [10.07, 10.12, 7.67], [6.26, 3.06, 3.82], [4.88, 2.94, 8.67], [8.79, 2.12, 10.97], [10.48, 4.46, 6.98], [9.91, 1.45, 6.18], [2.0, 1.03, 1.25], [3.39, 3.2, 3.13], [0.72, 7.75, 6.65], [8.47, 2.28, 2.64], [4.26, 2.79, 5.7], [7.81, 5.3, 5.59], [9.87, 4.98, 3.8], [8.44, 8.58, 6.02], [4.8, 0.51, 7.56], [3.45, 8.16, 7.44], [10.67, 6.35, 1.16], [6.03, 2.69, 0.97], [4.02, 4.9, 9.97], [10.31, 9.1, 1.73], [6.53, 1.22, 9.74], [1.46, 2.77, 6.56], [1.78, 6.4, 10.58], [10.77, 3.51, 1.42], [1.57, 10.27, 10.18], [0.92, 1.62, 3.78], [3.6, 7.9, 3.39], [6.52, 8.97, 3.61], [5.91, 7.5, 5.93], [7.17, 3.96, 9.74], [1.74, 5.0, 1.62], [5.48, 10.04, 9.93], [4.96, 5.36, 4.63], [3.86, 10.56, 3.76], [1.3, 10.11, 3.09], [6.46, 0.33, 2.65], [4.18, 6.13, 1.16], [6.12, 8.4, 0.95], [7.31, 10.42, 7.96], [8.18, 6.96, 2.11], [10.47, 0.64, 1.45]]}}, "density": {"method": "The volume that VASP's r²SCAN+rVV10 gave after the learned potential's quench.", "known_error": "It was 4% from the measured density (root mean square) in 45 oxide glasses and dense films.", "g_per_cm3": 4.17}, "thermal_conductivity": {"method": "Calculated by the harmonic theory of Allen and Feldman, in r²SCAN+rVV10 without spin, by our plane-wave PAW DFT code. That relaxed the cell's atoms again at its volume, to 0.003 eV/Å, and found its force constants by perturbation theory, at 500 eV and Γ. They were interpolated to 4×4×4 wavevectors, with the long-ranged forces of the Born charges. A mode's diffusivity sums its couplings to the others by the heat flux, and we gave that sum's delta function a Gaussian's standard deviation of 1.2 meV, which is four spacings of the lower half of the modes. The modes have Bose–Einstein statistics, and the structure is frozen at every temperature. Anharmonicity, the long free paths of sound waves, any electrons' heat and a film's interfaces are left out.", "known_error": "It usually reads low, and it failed its check on films. For about 55 bulk oxide glasses at room temperature, it gave a median 0.8 of the measured value, and 0.65 to 1.1 for eight in ten. About a quarter of those were measured as diffusivities, which we multiplied by our own heat capacities. For 19 oxide and nitride films the median was 0.8 too, but that range was 0.5 to 1.6, and it predicted the changes between one laboratory's films no better than assuming none. In–Zn and In–Ga–Zn oxides read 0.45 to 0.75, and no oxide of Hf or Zr could be checked. Other temperatures are nearly unchecked, and the cold values can be much lower still, as Si₃N₄'s was at 100 K.", "at_300_k_w_per_m_k": 0.848, "along_x_y_and_z_at_300_k_w_per_m_k": [0.815, 0.848, 0.88], "by_temperature_w_per_m_k": {"100 K": 0.402, "150 K": 0.574, "200 K": 0.697, "250 K": 0.784, "300 K": 0.848, "400 K": 0.929, "500 K": 0.975, "600 K": 1.0}}, "dielectric_response": {"method": "Perturbation theory in r²SCAN+rVV10 by our DFT code, on a shifted 2×2×2 mesh, with the ions' part from the harmonic modes at Γ. One soft mode can dominate that part in a cell.", "known_error": "These weren't themselves checked against measurements. In 356 oxide cells both constants were a median 2% above those of a method in VASP, whose static constant erred by about 25% against measured oxides. That one was 1.6 to 1.8 times too high for five of nine films with much La or Zr, and only 0.4 to 0.6 of the four highest measured constants, those of Nb₂O₅, SrTa₂O₆, LaLuO₃ and a bismuth borate.", "electronic_dielectric_constant": 3.16, "static_dielectric_constant": 12.3, "mean_born_charges_e": {"Al": 2.63, "La": 3.93, "O": -2.04}}, "run_times": ["r²SCAN+rVV10 relaxation, perturbation theory with a field and Allen–Feldman sums in our DFT code (100 atoms): 489 s on 16 vCPUs (AMD EPYC)."]}